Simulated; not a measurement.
{"formula": "CaRh4Si3", "space_group": "P4/mmm", "property": "Bader charges", "method": {"name": "r²SCAN, with Bader's analysis of the density", "program": "our DFT code", "known_error": "In our tests on over 100 crystals, our DFT code's and VASP's mean charges of an element differed by 0.01 e in the median, and by about 0.3 e at most, in perchlorates, where our DFT code's match a calculation with all the electrons."}, "notes": ["Sites are numbered by element in the order of the structure's list, and are given only where an element's atoms differ by 0.05 e or more.", "A Bader charge is not an oxidation state: in a salt it's usually smaller, and in an alloy it also counts how the atoms share the space.", "Our own script averages the atoms' charges, and gives any maximum of the density on a bond between two like atoms of a non-metal or metalloid to those atoms.", "Electrons between the atoms, as in an electride, count as an atom's unless the density has a maximum there."], "structure": {"cell": {"a": 4.025, "c": 7.77}, "sites": [["Ca", "1a", 0, 0, 0], ["Rh", "4i", 0, 0.5, 0.3185], ["Si", "1b", 0, 0, 0.5], ["Si", "2h", 0.5, 0.5, 0.1658]], "relaxed_in": "r²SCAN", "starting_structure": "a calculated one from the Alexandria database"}, "values": {"mean_charges_e": {"Ca": 1.41, "Rh": -0.86, "Si": 0.68}, "charges_of_unlike_sites_e": {"Si1": 0.88, "Si2": 0.58}, "mean_basin_volumes_Å3": {"Ca": 12.6, "Rh": 18.8, "Si": 12.7}}, "ground_state": {"method": "r²SCAN", "program": "our DFT code", "energy_above_hull_meV_per_atom": 39, "magnetic_order": "none"}, "run_times": {"this_property": ["Our DFT code, r²SCAN single point with Bader charges (8 atoms, 720 k-points): 27 s on 4 vCPUs (AMD EPYC)."]}}